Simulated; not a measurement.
{"formula": "K3OBr", "space_group": "P4/mbm", "property": "spin–orbit splittings at the band edges", "method": {"name": "r²SCAN with spin–orbit coupling", "program": "dft", "known_error": "In our tests on 11 semiconductors with no atom heavier than tellurium, r²SCAN's split-off energies were typically 5% under the measured ones (in Carrier and Wei, arXiv:cond-mat/0403409), while its gaps are usually too narrow, and its spin splittings have had only one test against measurement (Sakano et al., arXiv:1205.3005)."}, "notes": ["The bands, and so the gap, were made self-consistent with spin–orbit coupling, with no atom moved.", "The crystal has an inversion, which with time reversal keeps every level twofold, so no band's spins are split.", "The remaining notes are on the crystal's structure and ground state.", "The gap in r²SCAN+rVV10 is typically 20 to 30% too narrow, by our tests."], "structure": {"cell": {"a": 7.261, "c": 5.176}, "sites": [["K", "2a", 0, 0, 0], ["K", "4h", 0.2249, 0.7249, 0.5], ["O", "2b", 0, 0, 0.5], ["Br", "2d", 0, 0.5, 0]], "relaxed_in": "r²SCAN+rVV10", "starting_structure": "a calculated one from the Alexandria database"}, "values": {"r²SCAN_gap_without_the_coupling_eV": 1.43, "r²SCAN_gap_with_the_coupling_eV": 1.42, "valence_top_at": "Γ", "conduction_bottom_at": "Γ", "valence_spin_splitting_meV": 0, "valence_spin_splitting_coefficient_α_eV_Å": 0, "conduction_spin_splitting_meV": 0, "conduction_spin_splitting_coefficient_α_eV_Å": 0}, "ground_state": {"method": "r²SCAN+rVV10", "program": "dft", "energy_above_hull_meV_per_atom": 3, "magnetic_order": "none"}, "notes_on_the_results": {"notes": ["Without the coupling, neither edge is a threefold level that lies clear of the other bands, so no split-off energy is given."]}, "run_times": {"this_property": ["r²SCAN single point, 2 runs (10 atoms): 11 s (48 k-points) and 17 s (175 k-points) on 4 vCPUs (Intel Xeon).", "r²SCAN single point with band energies, 2 runs (10 atoms, 48 k-points): 10 s (bands at 3 k-points) and 14 s (bands at 43 k-points) on 4 vCPUs (Intel Xeon).", "r²SCAN+SOC single point with band energies (10 atoms, 48 k-points, with a search for the band edges over many further k-points): 15 s on 16 vCPUs (Intel Xeon).", "Together these used 7.5 vCPU-minutes."]}}